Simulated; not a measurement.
{"step": "Mo(NH)I2* → MoI2* + NH*", "face": "β-Mo₂N(001)", "about": "Part of a network of reactions for the thermal atomic layer deposition of Mo2N on itself. The slab was cut from the crystal at rev-vdW-DF2's lattice (a = 4.244, c = 7.987 Å), and is 10.3 Å thick, with its lowest 67% of atoms held and Mo and N outermost. In rev-vdW-DF2 it had the lowest surface energy of 12 endings with the film's own formula, of 8 low-index faces that aren't polar, each in its smallest cell. In rev-vdW-DF2's tests of this slab with Cl, CO and an adatom, a finer k-mesh than the energies' moved an energy of adsorption by up to 0.03 eV (1.3%), a wider cell (where the site was the same) by 0.01 eV (0.4%), and more held layers by 0.01 eV (0.6%), where the percentages are of those energies' mean size. In rev-vdW-DF2 3.5% of the bulk crystal's phonon modes are imaginary, down to 125i cm⁻¹, so it may distort, though this slab didn't. By that functional's static energies this ending would take up more N wherever the film is stable, so a lone fragment here binds to a face that would probably be partly covered. Vibrations are taken on a rigid slab, so by the reduced mass the stretch of a bond to one of its N, other than H's, can be a quarter or more too low. The film is taken to be this form of the crystal, though it may grow in another, or be amorphous.", "method": "Plane-wave PAW DFT in our DFT code. rev-vdW-DF2 made the structures and vibrations, from starts that learned potentials proposed, and r²SCAN+rVV10, optB88-vdW and RPBE are single points on those structures. optB88-vdW is close kin to rev-vdW-DF2, so their agreement shows little, and RPBE has no dispersion, so it binds large fragments too weakly. A star marks what is adsorbed. Each fragment is alone in its cell on a clean face, where a film that grows is crowded and rough. Energies are electronic, with no zero-point energy unless they say so. The slab is Mo72N36, with its lowest 72 atoms held, in a cell of 1.08 nm² by 27.5 Å, with a dipole correction. Its k-mesh is 2×2 shifted for structures and 3×3 shifted for energies, which are extrapolated from a Gaussian smearing of 0.2 eV. Each energy had a search for lower electronic states. rev-vdW-DF2's also tested for a magnet, and the other methods have spin only where it found one. Wavenumbers are with the slab held still, so by the reduced mass the stretch of a bond to one of its atoms is too low, by up to about half where that atom is much the lighter. Reactants and products are each at their lowest found, and apart, from runs that aren't among those timed here. Atoms count as bonded within 1.22 times the sum of their covalent radii plus 0.1 Å, and hollows of different stacking aren't told apart.", "search": "The learned potential PET-MAD began 18 scans and 40 guesses with the bonds half made, and refined the lowest, which it also tried at 24 other places. Another learned potential climbed from 32 copies of the lowest tops. DFT tried 4 of the lowest paths, and a lower one may exist. Moves between sites and conformers are taken to be faster than the step. One calculator jumped between all these structures, which is the likely cause of any warning on its trajectory's energy.", "known_errors": ["Against 15 barriers of small molecules on Ru, Rh, Ir and NiAl, derived from measurements (three are those of functionals that match molecular beams, one of them RPBE), the mean absolute error was 0.41 eV (46% of the mean size) in rev-vdW-DF2, 0.50 (55%) in r²SCAN+rVV10, 0.35 (39%) in optB88-vdW and 0.16 (18%) in RPBE. On average rev-vdW-DF2 put the 7 from the gas 0.56 eV (77%) too low, the 5 splittings on the surface 0.29 eV (31%) too low and the 3 recombinations 0.28 eV (22%) too high. In rev-vdW-DF2, 29 differences between them of over 0.2 eV (0.87 on average) were 58% off, and 86% had the right sign. So rev-vdW-DF2 missed our pass mark (0.2 eV and 25%, with differences under 50% off and 85% right in sign). RPBE met it. Trends between faces are barely tested. No measured case had a halogen, a precursor or a large ligand, or was on Mo or a silicide.", "In all 26 whole reactions that were checked against tabulated enthalpies (of metal halides, carbonyls and RuO₄), all four methods put the way from the gaseous precursor to the film too far uphill, by a mean 1.6 to 1.9 eV a molecule (47% to 57% of the mean size). Their spread doesn't show this error, and how it's shared among the steps is unknown.", "A random 162 steps were searched again on PET-MAD alone, about three times as hard and from another seed. In rev-vdW-DF2 its top was over 0.1 eV lower (about 14% of a typical barrier) in 24, and that much higher in 11. Only 10 of the lower ones were converged saddles that lead to the products, and those were at most 0.5 eV lower.", "As a test of the program alone, VASP made r²SCAN+rVV10 single points on the same structures for 1099 steps of smaller fragments without spin. Its barriers differed from our DFT code's by a mean 0.004 eV (0.6% of their mean size), and by at most 0.03."], "outcome": "The top is a saddle that was converged on DFT's forces, with a negative curvature along its mode. DFT relaxations from its two sides gave the structures before and after it. Those could stop at 0.05 eV/Å, so either may be a shelf and no true minimum.", "top_above_the_reactants_eV": {"rev-vdW-DF2": 0.74, "r²SCAN+rVV10": 0.82, "optB88-vdW": 0.8, "RPBE": 0.87, "range": "0.13 eV, 16% of their mean size (0.08 eV without RPBE)"}, "reaction_energy_eV": {"rev-vdW-DF2": 0.04, "r²SCAN+rVV10": 0.17, "optB88-vdW": 0.11, "RPBE": 0.17, "range": "0.13 eV, 106% of their mean size (0.13 eV without RPBE)", "signs": "agree"}, "rates": {"about": "By transition-state theory, at kT/h over the highest in free energy of the top and the two sides, with no tunnelling, diffusion or count of equivalent paths. Where two fragments meet, a constant is per site, and is to be multiplied by both coverages. The adsorbate's atoms vibrate harmonically on a rigid slab, with imaginary modes and those under 50 cm⁻¹ raised to that, which understates the entropy of what is loosely bound.", "°C": [200, 300, 400], "forward": {"rev-vdW-DF2_zero_point_change_to_the_top_eV": -0.02, "rev-vdW-DF2_prefactor_over_the_top_at_300_°C_per_s": "2.7e+12", "log10_rate_constant_per_s": {"rev-vdW-DF2": [4.8, 6.1, 7.1], "r²SCAN+rVV10": [3.9, 5.4, 6.4], "optB88-vdW": [4.1, 5.6, 6.6], "RPBE": [3.3, 4.9, 6.1], "range": [1.5, 1.2, 1.0], "range_without_RPBE": [0.9, 0.7, 0.7]}}, "backward": {"rev-vdW-DF2_zero_point_change_to_the_top_eV": -0.02, "rev-vdW-DF2_prefactor_over_the_top_at_300_°C_per_s": "5.9e+12", "log10_rate_constant_per_s": {"rev-vdW-DF2": [5.6, 6.9, 7.8], "r²SCAN+rVV10": [6.0, 7.2, 8.0], "optB88-vdW": [5.6, 6.9, 7.8], "RPBE": [5.5, 6.8, 7.7], "range": [0.5, 0.4, 0.3], "range_without_RPBE": [0.4, 0.3, 0.2]}}}, "in_rev-vdW-DF2": {"apart": {"Mo(NH)I2*": "Mo to 3 Mo; I to 2 Mo (×2); N to 1 Mo", "MoI2*": "Mo to 3 Mo and 1 N; I to 2 Mo; I to 1 Mo", "NH*": "N to 4 Mo"}, "along_the_path": {"before": {"eV_against_the_top_on_the_structures_mesh": -0.65, "parting_Mo1–N4_Å": 2.1, "bonded": "Mo to 4 Mo and 1 N; I to 3 Mo; I to 2 Mo; N to 2 Mo"}, "top": {"eV_against_the_top_on_the_structures_mesh": 0.0, "parting_Mo1–N4_Å": 2.81, "bonded": "Mo to 3 Mo and 1 N; I to 1 Mo; I to 2 Mo; N to 2 Mo"}, "after": {"eV_against_the_top_on_the_structures_mesh": -0.7, "parting_Mo1–N4_Å": 3.75, "bonded": "Mo to 3 Mo and 1 N; I to 1 Mo; I to 2 Mo; N to 4 Mo"}}, "at_the_top": {"bonds_to_the_slab_Å": {"Mo1–N(s)": [2.02], "Mo1–Mo(s)": [2.25, 2.8, 3.16], "I2–Mo(s)": [2.9], "I3–Mo(s)": [2.94, 2.97], "N4–Mo(s)": [2.06, 2.09]}, "own_bonds_Å": {"Mo1–I2": 2.78, "Mo1–I3": 2.84, "N4–H5": 1.03}, "bader_charge_e": -1.04, "bader_charges_e": {"Mo1": 0.69, "I2": -0.47, "I3": -0.41, "N4": -1.2, "H5": 0.34}, "work_function_eV": {"clean": 4.15, "with_it": 4.17}, "d_band_centre_of_the_bonded_atoms_when_clean_eV": -0.3, "largest_move_of_a_slab_atom_Å": 0.24, "wavenumbers_cm-1": "91i 23 55 59 81 90 109 158 183 248 318 498 537 745 3342", "structure_Å": "Mo1 0.00 0.00 1.51; I2 -2.21 -1.22 2.68; I3 2.73 0.45 2.15; N4 -0.92 2.63 1.15; H5 -0.94 3.32 1.91; Mo(s) 0.72 -1.14 -0.29; N(s) -0.94 0.51 -0.20; Mo(s) 0.61 2.14 -0.20; Mo(s) -2.40 -1.11 -0.22; Mo(s) 3.61 1.90 -0.29; Mo(s) 3.66 -0.96 -0.26; Mo(s) -2.28 2.07 -0.29"}}, "doubts": ["Some of these results are doubtful; see the notes after them."], "notes_on_the_results": {"doubts": ["Mo(NH)I2* had the program's warning on its electronic state: density in vacuum.", "MoI2* had the program's warning on its electronic state: density in vacuum."]}, "run_times": ["a search for a fragment's poses with the learned potential PET-MAD (113 atoms): 806 s on 16 vCPUs (AMD EPYC).", "a search for a step's saddles with the learned potential PET-MAD (113 atoms): 2,561 s on 16 vCPUs (AMD EPYC).", "rev-vdW-DF2 search for a saddle and its ends in our DFT code, with the learned potential PET-MAD choosing the steps, 2 runs (113 atoms): 1,005 to 3,951 s each on 16 vCPUs (Intel Xeon).", "rev-vdW-DF2 relaxation of a slab in our DFT code (108 atoms): 56 s on 16 vCPUs (AMD EPYC).", "rev-vdW-DF2 single point on a slab in our DFT code, with a search for lower electronic states, 3 runs (108 to 113 atoms): 31 to 1,487 s each on 16 vCPUs (AMD EPYC, Intel Xeon).", "r²SCAN+rVV10 single point on a slab in our DFT code, with a search for lower electronic states, 2 runs (108 to 113 atoms): 227 to 430 s each on 16 vCPUs (AMD EPYC, Intel Xeon).", "optB88-vdW single point on a slab in our DFT code, with a search for lower electronic states, 2 runs (108 to 113 atoms): 95 to 206 s each on 16 vCPUs (Intel Xeon).", "RPBE single point on a slab in our DFT code, with a search for lower electronic states, 2 runs (108 to 113 atoms): 122 to 123 s each on 16 vCPUs (AMD EPYC, Intel Xeon).", "searches for saddles and their ends with a learned potential, and not DFT (113 atoms): 27 s on one shared H100.", "rev-vdW-DF2 force constants of an adsorbate by finite differences in our DFT code (113 atoms): 897 s on 16 vCPUs (Intel Xeon)."]}